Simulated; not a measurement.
{"material": "amorphous Nb₀.₆Ga₀.₄O₂.₁ on GaN", "family": "amorphous insulators on GaN and silicon carbide", "design": {"channel": "GaN", "host": "Nb", "guest": "Ga", "share": 0.4, "nitrogen": 0}, "what": "one cell of amorphous Nb₀.₆Ga₀.₄O₂.₁", "formula": "Ga14Nb20O71", "method": "Quenched from the melt with the learned potential PET-MAD, which also gave the vibrations, and relaxed with its cell in r²SCAN (our DFT code). The gap with vibrations is from one snapshot, so its difference from the gap at rest is noisy. A gap is at Γ. It passes over one filled level for every 20 anions, and up to as many empty ones that are spread over fewer than ten atoms. The number of empty levels that are passed over is 0 in r²SCAN, 0 in HSE06, and in dielectric-dependent PBE0 0 at rest and 3 in the snapshot. So those four gaps may not all end on the same level. With no empty level passed over in each, and the same filled ones, the gaps would be 3.75, 4.85, 5.96 and 5.56 eV. Our DFT code is version 0.2.0, and VASP is version 6.6.1, in our patched build r10. PET-MAD gives forces in two ways, as the gradient of its energy and by a quicker direct prediction, which needn't agree with it. This cell was quenched with the gradient, and the glasses in the method's own check against measurements with the direct forces. The optical permittivity is from r²SCAN in VASP.", "check_against_measurements": {"summary": "Barriers for holes were compared with 18 photoemission values from three groups, mostly of simple oxides on GaN. A change of insulator within one group's values was 0.63 eV off, against 1.03 eV for predicting no change, but among the metal oxides alone it was hardly better than predicting no change. Barriers for electrons failed the same check (1.6 eV off, no better than no change), and oxynitrides, the interface's own dipole and the other properties are unchecked.", "properties": {"barrier for holes": {"bar": "missed, with an error in a change of 0.63 eV, where 0.5 was allowed and predicting no change gives 1.03", "least_change_taken_as_resolved": "0.65 eV"}}, "failed": {"barrier for electrons": "an error in a change of 1.63 eV, against a bar of 0.50 and 1.60 for predicting no change"}}, "known_limit": "Against 12 measured cases on GaN and SiC, ten of this method's conduction edges were within about 0.8 eV, as often high as low. MgO's was about 3 eV too low, and that of an oxide of Al and Ti 1.5 eV too high. So a change in the barrier for electrons between insulators was no better than predicting none.", "caveats": ["By our own rule, a cell is partly crystallised if its cations' strongest Bragg peak is over half a perfect crystal's. Glassy ones have 0.15 to 0.4 of it, and some lie between.", "The hybrid's gaps of these glasses can miss those of real films by about 2 eV either way. Silica's is 9.9 eV against a measured 8.9 (Afanas'ev and Stesmans, 2000), and MgO's barriers on GaN are 2.3 eV for holes and 0.1 for electrons, against a measured 1.2 and 2.8 (Supardan and colleagues, 2019)."], "quench_ps": 13.8, "partly_crystallised": false, "density_g_cm3": 4.013, "optical_permittivity_zz": 3.49, "gap_ev": {"r2scan": 3.745, "hse06": 4.85, "dielectric_dependent_pbe0": 5.963, "dielectric_dependent_pbe0_with_vibrations": null}, "cations": {"Ga": {"anions_around": 4.071, "median_bond_angstrom": 1.854}, "Nb": {"anions_around": 5.3, "median_bond_angstrom": 1.939}}, "largest_force_left_ev_angstrom": 0.054, "structure_from_learned_potential": {"lattice_angstrom": [[11.884, 0.0, 0.0], [0.0, 11.884, 0.0], [0.0, 0.0, 11.884]], "sites_fractional": [["Nb", 0.1685, 0.8767, 0.5631], ["O", 0.3374, 0.9785, 0.0546], ["Nb", 0.706, 0.84, 0.8087], ["Nb", 0.6053, 0.0528, 0.3451], ["Ga", 0.4239, 0.7336, 0.8161], ["O", 0.0576, 0.242, 0.6128], ["O", 0.1774, 0.7948, 0.4106], ["Nb", 0.0099, 0.9722, 0.7807], ["O", 0.3743, 0.6383, 0.3979], ["O", 0.517, 0.2025, 0.8503], ["Nb", 0.3243, 0.1465, 0.086], ["O", 0.5026, 0.6411, 0.9124], ["O", 0.8676, 0.8391, 0.5376], ["O", 0.898, 0.058, 0.628], ["O", 0.4868, 0.7641, 0.1074], ["O", 0.7708, 0.1902, 0.7664], ["O", 0.684, 0.7061, 0.4876], ["Ga", 0.1499, 0.2041, 0.8457], ["O", 0.1731, 0.7027, 0.5853], ["O", 0.1122, 0.5236, 0.4161], ["O", 0.1897, 0.6472, 0.2627], ["Nb", 0.1208, 0.5009, 0.9087], ["O", 0.153, 0.596, 0.7916], ["Ga", 0.8221, 0.6943, 0.5781], ["Ga", 0.2364, 0.8825, 0.9611], ["O", 0.2673, 0.1473, 0.2381], ["Nb", 0.7893, 0.9768, 0.548], ["O", 0.3163, 0.9081, 0.5831], ["O", 0.0603, 0.8332, 0.6936], ["O", 0.5343, 0.8379, 0.7662], ["O", 0.0077, 0.157, 0.3207], ["O", 0.5551, 0.7534, 0.3186], ["O", 0.8684, 0.9087, 0.8119], ["O", 0.4696, 0.7581, 0.5721], ["Ga", 0.8793, 0.5158, 0.7957], ["O", 0.5729, 0.3457, 0.1966], ["O", 0.6735, 0.9416, 0.6485], ["Nb", 0.2201, 0.63, 0.4429], ["Ga", 0.2998, 0.445, 0.124], ["O", 0.1408, 0.3545, 0.8649], ["O", 0.2228, 0.5322, 0.0199], ["O", 0.1034, 0.9435, 0.8996], ["Ga", 0.5241, 0.4023, 0.3374], ["Ga", 0.4149, 0.1972, 0.7343], ["O", 0.2347, 0.1595, 0.4565], ["Nb", 0.4008, 0.4877, 0.6381], ["O", 0.1817, 0.3939, 0.2025], ["O", 0.8408, 0.2805, 0.539], ["Ga", 0.0678, 0.6776, 0.6974], ["O", 0.699, 0.7421, 0.927], ["O", 0.912, 0.3742, 0.7445], ["O", 0.7018, 0.1686, 0.2868], ["O", 0.8751, 0.5925, 0.4648], ["Nb", 0.9135, 0.2382, 0.6726], ["Nb", 0.5239, 0.6645, 0.463], ["O", 0.6679, 0.9946, 0.8851], ["O", 0.4771, 0.138, 0.3655], ["O", 0.2777, 0.5087, 0.5511], ["O", 0.6845, 0.223, 0.0066], ["O", 0.7383, 0.9355, 0.3801], ["Nb", 0.8386, 0.5539, 0.3219], ["O", 0.3697, 0.3142, 0.0687], ["O", 0.0128, 0.1384, 0.808], ["O", 0.3384, 0.8644, 0.2582], ["Nb", 0.5462, 0.2987, 0.0564], ["Ga", 0.1069, 0.5076, 0.2611], ["O", 0.9619, 0.5415, 0.2305], ["O", 0.1137, 0.9487, 0.237], ["O", 0.5249, 0.5268, 0.5483], ["O", 0.4203, 0.3383, 0.6783], ["O", 0.2591, 0.183, 0.7345], ["Nb", 0.1991, 0.8097, 0.2327], ["O", 0.4804, 0.1425, 0.075], ["Ga", 0.4448, 0.9039, 0.1506], ["Ga", 0.1785, 0.1498, 0.6021], ["O", 0.7939, 0.3972, 0.3275], ["Ga", 0.3476, 0.2198, 0.3673], ["O", 0.3791, 0.3651, 0.354], ["Nb", 0.5298, 0.6387, 0.1917], ["O", 0.9273, 0.6183, 0.6852], ["O", 0.5796, 0.5458, 0.3312], ["O", 0.7778, 0.6881, 0.2665], ["Nb", 0.665, 0.1467, 0.8692], ["O", 0.5659, 0.4263, 0.9674], ["O", 0.4605, 0.0674, 0.6664], ["Nb", 0.7434, 0.267, 0.4093], ["O", 0.4155, 0.5394, 0.1652], ["O", 0.7331, 0.5267, 0.8346], ["O", 0.2169, 0.1553, 0.9758], ["O", 0.5628, 0.9732, 0.2181], ["O", 0.9679, 0.5308, 0.9239], ["O", 0.7415, 0.7321, 0.7073], ["O", 0.7115, 0.1112, 0.4864], ["Ga", 0.7069, 0.7903, 0.3538], ["O", 0.3908, 0.6009, 0.7395], ["O", 0.5358, 0.9524, 0.4732], ["Nb", 0.6358, 0.5789, 0.9448], ["O", 0.3048, 0.8185, 0.8454], ["O", 0.6528, 0.5877, 0.105], ["O", 0.1895, 0.7942, 0.0784], ["Nb", 0.1266, 0.0765, 0.3353], ["O", 0.0975, 0.9837, 0.4605], ["O", 0.61, 0.3276, 0.4462], ["Nb", 0.4911, 0.9234, 0.6152], ["O", 0.132, 0.0132, 0.6618]]}, "structure_after_r2scan": {"lattice_angstrom": [[11.25, -0.055, -0.202], [-0.055, 11.851, 0.053], [-0.202, 0.053, 12.326]], "sites_fractional": [["Nb", 0.151, 0.8727, 0.5575], ["O", 0.3356, 0.9781, 0.065], ["Nb", 0.7056, 0.8317, 0.8018], ["Nb", 0.6076, 0.0552, 0.3496], ["Ga", 0.4197, 0.7275, 0.8201], ["O", 0.06, 0.2516, 0.6187], ["O", 0.164, 0.7951, 0.409], ["Nb", 0.0171, 0.9718, 0.7752], ["O", 0.3647, 0.6278, 0.3942], ["O", 0.5158, 0.1875, 0.8528], ["Nb", 0.3189, 0.1483, 0.0948], ["O", 0.4891, 0.6346, 0.9247], ["O", 0.8905, 0.8422, 0.5469], ["O", 0.8988, 0.0619, 0.6331], ["O", 0.501, 0.7676, 0.1101], ["O", 0.772, 0.1849, 0.7771], ["O", 0.6861, 0.7202, 0.4826], ["Ga", 0.1603, 0.2074, 0.8437], ["O", 0.1551, 0.6983, 0.5741], ["O", 0.1022, 0.5128, 0.4028], ["O", 0.1684, 0.6544, 0.2633], ["Nb", 0.1382, 0.5041, 0.9079], ["O", 0.1788, 0.5933, 0.7906], ["Ga", 0.8282, 0.6982, 0.5759], ["Ga", 0.2357, 0.8804, 0.9723], ["O", 0.248, 0.1517, 0.2385], ["Nb", 0.7944, 0.9748, 0.55], ["O", 0.3078, 0.9018, 0.5787], ["O", 0.0752, 0.8286, 0.7027], ["O", 0.5272, 0.8331, 0.7595], ["O", 0.9766, 0.1631, 0.3376], ["O", 0.5414, 0.7506, 0.3201], ["O", 0.8713, 0.9041, 0.8033], ["O", 0.4656, 0.7553, 0.5644], ["Ga", 0.8775, 0.5196, 0.7931], ["O", 0.5961, 0.349, 0.1969], ["O", 0.6746, 0.935, 0.6449], ["Nb", 0.2052, 0.6268, 0.4377], ["Ga", 0.3066, 0.4501, 0.137], ["O", 0.1556, 0.3571, 0.8678], ["O", 0.243, 0.5357, 0.0202], ["O", 0.1088, 0.95, 0.8975], ["Ga", 0.5333, 0.4057, 0.3259], ["Ga", 0.4254, 0.1964, 0.7282], ["O", 0.2271, 0.165, 0.4548], ["Nb", 0.4077, 0.4876, 0.6336], ["O", 0.1656, 0.4071, 0.1894], ["O", 0.8295, 0.2817, 0.5558], ["Ga", 0.0805, 0.6717, 0.7019], ["O", 0.7002, 0.7321, 0.9147], ["O", 0.9138, 0.3762, 0.753], ["O", 0.7104, 0.1668, 0.294], ["O", 0.8747, 0.6093, 0.4523], ["Nb", 0.9136, 0.2411, 0.684], ["Nb", 0.5195, 0.6665, 0.46], ["O", 0.6715, 0.9828, 0.8836], ["O", 0.4698, 0.1372, 0.356], ["O", 0.2731, 0.51, 0.5519], ["O", 0.6936, 0.2126, 0.0138], ["O", 0.7515, 0.9389, 0.3859], ["Nb", 0.8128, 0.5588, 0.3243], ["O", 0.372, 0.3136, 0.0861], ["O", 0.0168, 0.1398, 0.8047], ["O", 0.3316, 0.8656, 0.2599], ["Nb", 0.5566, 0.2935, 0.0663], ["Ga", 0.0848, 0.5142, 0.251], ["O", 0.9309, 0.5523, 0.2253], ["O", 0.091, 0.9559, 0.2445], ["O", 0.5284, 0.5243, 0.536], ["O", 0.4356, 0.3387, 0.6748], ["O", 0.2628, 0.1827, 0.7316], ["Nb", 0.1803, 0.8172, 0.2359], ["O", 0.484, 0.1396, 0.0863], ["Ga", 0.4456, 0.9011, 0.1597], ["Ga", 0.1773, 0.1526, 0.599], ["O", 0.8142, 0.3964, 0.3446], ["Ga", 0.338, 0.2248, 0.3588], ["O", 0.3778, 0.3685, 0.3306], ["Nb", 0.5594, 0.6461, 0.1894], ["O", 0.9319, 0.6115, 0.6797], ["O", 0.6167, 0.5418, 0.33], ["O", 0.7469, 0.6985, 0.2528], ["Nb", 0.6707, 0.1364, 0.88], ["O", 0.5653, 0.4156, 0.9702], ["O", 0.4624, 0.0671, 0.6567], ["Nb", 0.7566, 0.2658, 0.4143], ["O", 0.4365, 0.5411, 0.1792], ["O", 0.7239, 0.5218, 0.8292], ["O", 0.2193, 0.1574, 0.9763], ["O", 0.5742, 0.9634, 0.2297], ["O", 0.978, 0.5413, 0.9147], ["O", 0.7421, 0.727, 0.7003], ["O", 0.7121, 0.1081, 0.4875], ["Ga", 0.701, 0.8016, 0.3504], ["O", 0.4122, 0.6014, 0.7309], ["O", 0.5328, 0.9522, 0.4716], ["Nb", 0.632, 0.5694, 0.943], ["O", 0.301, 0.8103, 0.8635], ["O", 0.6705, 0.5813, 0.0938], ["O", 0.172, 0.8034, 0.0868], ["Nb", 0.1043, 0.0824, 0.3408], ["O", 0.0801, 0.9872, 0.4597], ["O", 0.6116, 0.3229, 0.4357], ["Nb", 0.4891, 0.9224, 0.6091], ["O", 0.1293, 0.0136, 0.6531]]}, "notes_on_the_results": {"why_null": "Values of dielectric_dependent_pbe0_with_vibrations that aren't known to be sound are left out."}, "run_times": ["r²SCAN and HSE06 on the channel's crystal in our DFT code (4 atoms): 11 s on 16 vCPUs (Intel Xeon).", "melt and quench of the insulator on the channel with PET-MAD, 10 runs (289 atoms): 791 to 2,173 s each on 16 vCPUs (AMD EPYC, Intel Xeon).", "r²SCAN relaxation of the stack in our DFT code, 10 runs (379 atoms): 375 to 1,860 s each on 16 vCPUs (AMD EPYC, Intel Xeon).", "melt, quench and vibrations of the glass with PET-MAD, on its energy's gradient, 6 runs (105 atoms): 4,469 to 4,673 s each on 4 vCPUs (AMD EPYC).", "r²SCAN relaxation of the glass in our DFT code, 6 runs (105 atoms): 215 to 666 s each on 16 vCPUs (AMD EPYC, Intel Xeon).", "levels of the glass in our DFT code, once with HSE06 and twice with dielectric-dependent PBE0, 6 runs (105 atoms): 291 to 529 s each on 16 vCPUs (AMD EPYC, Intel Xeon)."]}